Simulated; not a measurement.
{"formula": "ScCoSi", "space_group": "Pnma", "property": "orbital make-up of the electronic states", "method": {"name": "r²SCAN, with Löwdin's projections of the states", "program": "our DFT code", "known_error": "In our tests on 61 crystals, our DFT code and VASP agreed within 0.05 eV on a centre and 1 point on a share nine times in ten, but another choice of orbitals often changes a share by 10 to 60% of itself, and typically moves a centre by 0.1 eV, or by 0.3 for an early metal's d and 0.7 for a metal's p."}, "notes": ["Our DFT code projects the states on free atoms' orbitals, made orthogonal by Löwdin's method, and our own script averages over energy, so counts and shares are approximate.", "A shell's centre is the mean energy of the middle 80% of its filled states, over all its element's atoms, and its marks are the means around their 10% and 90% points. Its count includes its share of the bonds, so a formally empty shell has one too.", "Energies are from the Fermi level, and states are counted down to −12 eV, or −17 for Sc 3d and Si 3p. A shell may have gaps between its marks, so its centre is a mean and needn't be a level. Weight in a distant band can pull a mark far out, and the centre too.", "Densities of states are of both spins, and are converged to about 5%, except beside narrow peaks and in dips. Those at the Fermi level are averaged over about 0.1 eV, so beside a steep edge they take in its tail.", "The rest of the states lies in shells that aren't named, such as most elements' outer s, or in no orbital, as between the atoms. Most metals' empty p shells aren't projected on, so their neighbours' counts and shares take in part of that weight.", "The d shell of Sc is wide enough to take in part of the neighbours' states, so its weight in the filled states and at the Fermi level can be too high."], "caution": "The crystal's structure or ground state is in some doubt; see the notes after the results.", "structure": {"cell": {"a": 6.444, "b": 3.979, "c": 6.789}, "sites": [["Sc", "4c", 0.0107, 0.25, 0.1958], ["Co", "4c", 0.349, 0.25, 0.9408], ["Si", "4c", 0.2048, 0.25, 0.6105]], "relaxed_in": "r²SCAN", "starting_structure": "a calculated one from the Materials Project"}, "values": {"filled_shells": {"Sc 3d": {"electrons_per_atom": 1.9, "centre_eV": -2.26, "lower_mark_eV": -6.3, "upper_mark_eV": -0.5}, "Co 3d": {"electrons_per_atom": 8.0, "centre_eV": -2.03, "lower_mark_eV": -3.7, "upper_mark_eV": -0.9}, "Si 3p": {"electrons_per_atom": 3.2, "centre_eV": -3.34, "lower_mark_eV": -5.2, "upper_mark_eV": -1.0}}, "states_at_the_fermi_level_per_eV_per_atom": 0.33, "mean_states_per_eV_per_atom_in_ranges_from_the_fermi_level": {"−1.5 to 0 eV": 0.89, "−0.3 to 0 eV": 0.32, "0 to 0.3 eV": 0.43, "0 to 1.5 eV": 0.62}, "shares_at_the_fermi_level_percent": {"Co 3d": 38, "Sc 3d": 36, "Si 3p": 17, "the rest": 9}, "states_at_the_fermi_level_per_eV_per_atom_of_its_element": {"Sc 3d": 0.36, "Co 3d": 0.38, "Si 3p": 0.17}}, "ground_state": {"method": "r²SCAN", "program": "our DFT code", "energy_above_hull_meV_per_atom": 0, "magnetic_order": "antiferromagnetic"}, "notes_on_the_results": {"notes": ["Within 1.5 eV of the Fermi level the density of states, per eV and atom and averaged over about 0.1 eV, is highest (1.47) at the lower end of that range. Within 1.5 eV of the Fermi level it is lowest (0.31) at −0.10 eV.", "The remaining notes are on the crystal's structure and ground state.", "DFT often gives a metal weak moments that the real one lacks, so this one's may not be real."]}, "run_times": {"this_property": ["Our DFT code, r²SCAN single point with density of states (24 atoms, 180 k-points, 900-point k-mesh for the density of states, spin-polarised): 2.7 min on 16 vCPUs (AMD EPYC)."]}}